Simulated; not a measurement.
{"formula": "Ir7Zn", "space_group": "Fm-3m", "property": "optical response and colour of a metal", "method": {"name": "r²SCAN", "program": "dft", "known_error": "In our tests on 21 metals, its reflectance near 633 nm missed the measured one by 4 percentage points in the median, but by 19 to 28 in copper, TiN and AuAl₂, and in an earlier test by 38 in VN."}, "notes": ["The spectrum is that of independent particles, without local fields or spin–orbit coupling. The free electrons' damping isn't calculated, but taken as 0.1 eV. The transitions between bands are smeared by 0.1 eV, and their lifetimes, which would smooth peaks and dips, are left out.", "A reflectance is a flat surface's at normal incidence, and the colour is that of its mirror reflection in daylight. They and ε are means over polarisations. The film is free-standing and has that mean ε, and the sunlight is AM1.5G. The sphere is far smaller than the wavelength, and a value for a range is a mean over photon energy.", "The lowest plasmon is taken as the first energy at which ε₁ rises through zero with an ε₂ under 2, or under 5 if that zero is sharp."], "values": {"unscreened_plasma_energy_of_free_electrons_eV": 7.67, "lowest_plasmon_eV": null, "interband_onset_eV": null, "reflectance_percent": {"450 nm": 73, "550 nm": 74, "633 nm": 75, "650 nm": 76}, "permittivity_at_633_nm": {"ε1": -23, "ε2": 30}, "interband_ε2": {"0.5 eV": 162, "0.75 eV": 89, "1 eV": 61, "1.25 eV": 47, "1.5 eV": 39, "2 eV": 29, "3 eV": 13, "5 eV": 8.5}, "plasmonic_quality_−ε1/ε2_at_633_nm": 0.75, "colour_CIELAB": {"L*": 89, "a*": 0, "b*": 1, "C*": 1}, "sunlight_absorbed_by_an_opaque_piece_percent": 21, "daylight_through_a_10_nm_film_percent": 12, "absorption_of_a_small_sphere_in_water_um2_per_um3": {"400 to 700 nm": 9.2, "700 to 1350 nm": 1.9}, "mean_interband_ε2_from_800_to_2500_nm": 74}, "structure": {"cell": {"a": 7.674}, "sites": [["Ir", "4a", 0, 0, 0], ["Ir", "24d", 0, 0.25, 0.25], ["Zn", "4b", 0.5, 0.5, 0.5]], "relaxed_in": "r²SCAN", "starting_structure": "a calculated one from the Alexandria database"}, "ground_state": {"method": "r²SCAN", "program": "dft", "energy_above_hull_meV_per_atom": 16, "magnetic_order": "none"}, "notes_on_the_results": {"notes": ["The mean ε₁ first rises through zero at 7.58 eV, but with an ε₂ of 3.9 that is too damped to count as a plasmon. With such a loss a zero counts only if its width is under a fifth of its energy, and this one's width is 3.47 eV. The mean ε has no plasmon up to 24 eV.", "The mean ε₂ of the transitions between bands is already over 1 at 0.3 eV, the lowest energy that is looked at, so no onset is given.", "The absorption of a small sphere of it in water has no strong, clear peak between 0.5 and 5 eV, but rises to 54 μm² per μm³ by 5 eV. The sphere's plasmon needs ε₁ near −3.5 and a small ε₂."]}, "run_times": {"this_property": ["r²SCAN single point with independent-particle optics (8 atoms, 8×8×8 k-mesh, 139 bands, k·p interpolation between the k-points): 64 s on 4 vCPUs (AMD EPYC)."]}}